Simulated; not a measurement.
{"formula": "Ca2Mg3Ga2", "space_group": "C2/m", "property": "electric field gradients and quadrupole couplings", "method": {"name": "r²SCAN", "program": "dft", "known_error": "In our tests on 74 crystals, 83 quadrupole couplings of various elements lay typically 10% from the measured ones, and within 25% four times in five, though small ones can be far off."}, "notes": ["The gradients are for atoms at rest. Vzz is the tensor's principal value of largest size. A coupling is the size of eQVzz/h, for the isotope's tabulated quadrupole moment Q (Stone, IAEA, INDC(NDS)-0833, 2021). A site's number counts its element's sites in the structure's order."], "caution": "Some of these results are doubtful; see the notes after them.", "structure": {"cell": {"a": 10.817, "b": 4.546, "c": 7.167, "beta": 101.82}, "sites": [["Ca", "4i", 0.3752, 0, 0.6406], ["Mg", "2a", 0, 0, 0], ["Mg", "4i", 0.3171, 0, 0.1306], ["Ga", "4i", 0.0882, 0, 0.6621]], "relaxed_in": "r²SCAN", "starting_structure": "a calculated one from the Alexandria database"}, "values": {"sites": {"Ca": {"Vzz_1e21_V_per_m2": -0.79, "asymmetry": 0.54, "isotope": "43Ca", "quadrupole_coupling_size_MHz": 0.775, "highest_NQR_line_MHz": 0.161}, "Mg1": {"Vzz_1e21_V_per_m2": -1.77, "asymmetry": 0.12, "isotope": "25Mg", "quadrupole_coupling_size_MHz": 8.51, "highest_NQR_line_MHz": 2.55}, "Mg2": {"Vzz_1e21_V_per_m2": 0.8, "asymmetry": 0.81, "isotope": "25Mg", "quadrupole_coupling_size_MHz": 3.83, "highest_NQR_line_MHz": 1.04}, "Ga": {"Vzz_1e21_V_per_m2": 5.5, "asymmetry": 0.3, "Vzz_axis": "towards a neighbouring Ga", "isotope": "69Ga", "quadrupole_coupling_size_MHz": 22.7, "highest_NQR_line_MHz": 11.5}}}, "ground_state": {"method": "r²SCAN", "program": "dft", "energy_above_hull_meV_per_atom": 33, "magnetic_order": "none"}, "notes_on_the_results": {"notes": ["By Löwdin's projections, Ga's p orbital along the axis of Vzz holds 0.91 electrons, and the two across it 1.13 each on average. These counts move charge from anions to cations, so they compare only between sites with like neighbours, and to about 0.03 electron. In our tests such counts followed large changes of a gradient, but not always those of about 10%.", "At Ca, Mg1 and Mg2, a coarser mesh of k-points may change the gradient by up to a quarter, or by 0.04 × 10²¹ V/m² where it is small.", "Where the asymmetry is near 1, Vzz's sign and axis say little."]}, "run_times": {"this_property": ["r²SCAN single point with electric field gradients, 2 runs (7 atoms): 16 s (1,296 k-points) and 20 s (2,400 k-points) on 16 vCPUs.", "r²SCAN single point (7 atoms, 576 k-points): 10 s on 16 vCPUs (AMD EPYC).", "Together these used 12 vCPU-minutes."]}}